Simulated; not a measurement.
{"formula": "Ba3Rh2In4", "space_group": "C2/m", "property": "orbital make-up of the electronic states", "method": {"name": "r²SCAN, with Löwdin's projections of the states", "program": "our DFT code", "known_error": "In our tests on 61 crystals, our DFT code and VASP agreed within 0.05 eV on a centre and 1 point on a share nine times in ten, but another choice of orbitals often changes a share by 10 to 60% of itself, and typically moves a centre by 0.1 eV, or by 0.3 for an early metal's d and 0.7 for a metal's p."}, "notes": ["Our DFT code projects the states on free atoms' orbitals, made orthogonal by Löwdin's method, and our own script averages over energy, so counts and shares are approximate.", "A shell's centre is the mean energy of the middle 80% of its filled states, over all its element's atoms, and its marks are the means around their 10% and 90% points. Its count includes its share of the bonds, so a formally empty shell has one too.", "Energies are from the Fermi level, and states are counted down to −12 eV, or −17 for Ba 5p, In 5s and In 5p. A shell may have gaps between its marks, so its centre is a mean and needn't be a level. Weight in a distant band can pull a mark far out, and the centre too.", "Densities of states are of both spins, and are converged to about 5%, except beside narrow peaks and in dips. Those at the Fermi level are averaged over about 0.1 eV, so beside a steep edge they take in its tail.", "The rest of the states lies in shells that aren't named, such as most elements' outer s, or in no orbital, as between the atoms. Most metals' empty p shells aren't projected on, so their neighbours' counts and shares take in part of that weight.", "The empty d shell of Ba is projected on for the shares, and not for the counts.", "The d shell of Ba is wide enough to take in part of the neighbours' states, so its weight at the Fermi level can be too high.", "These states are calculated without spin–orbit coupling, which would split Ba 5p and In 5p."], "structure": {"cell": {"a": 12.065, "b": 4.989, "c": 8.974, "beta": 96.67}, "sites": [["Ba", "2a", 0, 0, 0], ["Ba", "4i", 0.3941, 0, 0.3076], ["Rh", "4i", 0.299, 0, 0.6124], ["In", "4i", 0.1188, 0, 0.4057], ["In", "4i", 0.2894, 0, 0.9044]], "relaxed_in": "r²SCAN", "starting_structure": "a calculated one from the Alexandria database"}, "values": {"filled_shells": {"Ba 5p": {"electrons_per_atom": 5.9, "centre_eV": -13.86, "lower_mark_eV": -14.5, "upper_mark_eV": -13.5}, "Rh 4d": {"electrons_per_atom": 8.6, "centre_eV": -1.92, "lower_mark_eV": -3.0, "upper_mark_eV": -1.0}, "In 5s": {"electrons_per_atom": 1.4, "centre_eV": -5.33, "lower_mark_eV": -6.5, "upper_mark_eV": -2.5}, "In 5p": {"electrons_per_atom": 2.4, "centre_eV": -1.76, "lower_mark_eV": -5.9, "upper_mark_eV": -0.3}}, "states_at_the_fermi_level_per_eV_per_atom": 0.66, "mean_states_per_eV_per_atom_in_ranges_from_the_fermi_level": {"−1.5 to 0 eV": 0.73, "−0.3 to 0 eV": 0.68, "0 to 0.3 eV": 0.54, "0 to 1.5 eV": 0.65}, "shares_at_the_fermi_level_percent": {"In 5p": 41, "Ba 5d": 30, "Rh 4d": 19, "In 5s": 4, "the rest": 7}, "states_at_the_fermi_level_per_eV_per_atom_of_its_element": {"Ba 5d": 0.59, "Rh 4d": 0.55, "In 5s": 0.055, "In 5p": 0.61}}, "ground_state": {"method": "r²SCAN", "program": "our DFT code", "energy_above_hull_meV_per_atom": 50, "magnetic_order": "none"}, "notes_on_the_results": {"notes": ["Within 1.5 eV of the Fermi level the density of states, per eV and atom and averaged over about 0.1 eV, is highest (1.62) at the lower end of that range. Within 1.5 eV of the Fermi level it is lowest (0.47) at +0.25 eV."]}, "run_times": {"this_property": ["Our DFT code, r²SCAN single point with density of states, 2 runs (9 atoms, 256 k-points, 1,568-point k-mesh for the density of states): 43 to 54 s each on 16 vCPUs (AMD EPYC).", "Of these, the runs added for the analysis of the shells (methods run: r²SCAN) used 14 vCPU-minutes.", "Of these, the runs added for the analysis of the Fermi level (methods run: r²SCAN) used 11 vCPU-minutes.", "A calculation may also rest on runs that weren't added for it."]}}